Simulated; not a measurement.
{"formula": "YCuSnS3", "space_group": "P2_1/m", "property": "dielectric response", "method": {"name": "r²SCAN perturbation theory, at 0 K", "program": "dft"}, "notes": ["Our six compounds of Cu had electronic permittivities 15 to 38% too high.", "The indices and the reflectance, at normal incidence, hold well below the gap and above the vibrations, and the polarisability is by Clausius and Mossotti's relation. A single permittivity is a mean over directions, and the single index and the reflectance follow from the mean electronic permittivity. The principal indices are listed lowest first, and the birefringence is their spread.", "Tensors have x along a and y in the plane of a and b, and a Born tensor is that of the atom at its site's listed position, with a row for each direction of the field. An element's sites are numbered in the structure's order.", "The listed frequencies are harmonic, at Γ and transverse, with each degenerate set given once. Stability away from Γ wasn't calculated.", "The values leave out spin–orbit coupling.", "The remaining notes are on the crystal's structure and ground state.", "r²SCAN puts Cu's and Ag's filled d levels too high, so such a compound's gap is typically 0.6 to 1.1 eV too narrow, and can close."], "caution": "Some of these results are doubtful; see the notes after them.", "structure": {"cell": {"a": 4.006, "b": 10.279, "c": 6.708, "beta": 106.36}, "sites": [["Y", "2a", 0, 0, 0], ["Cu", "2e", 0.4539, 0.25, 0.9482], ["Sn", "2e", 0.5911, 0.25, 0.5095], ["S", "2e", 0.0671, 0.25, 0.153], ["S", "4f", 0.3735, 0.0692, 0.7312]], "relaxed_in": "r²SCAN", "starting_structure": "a calculated one from the Alexandria database"}, "values": {"static_permittivity": 20.7, "electronic_permittivity": 8.1, "ionic_permittivity": 12.6, "refractive_index": 2.85, "principal_refractive_indices": [2.814, 2.817, 2.909], "birefringence": 0.094, "reflectance_below_the_gap": 0.23, "electronic_polarisability_Å3_per_formula_unit": 22.2, "static_permittivity_tensor": [[16.3, 0, -1.3], [0, 23.1, 0], [-1.3, 0, 22.7]], "electronic_permittivity_tensor": [[7.95, 0, -0.08], [0, 7.92, 0], [-0.08, 0, 8.45]], "born_charges_e": [{"site": "Y", "mean": 4.01, "tensor": [[4.3, 0.27, -0.13], [0.14, 4.71, -0.99], [-0.12, 0.55, 3.01]]}, {"site": "Cu", "mean": 0.38, "tensor": [[0.43, 0, 0.04], [0, 0.12, 0], [0.24, 0, 0.6]]}, {"site": "Sn", "mean": 3.47, "tensor": [[2.75, 0, -0.25], [0, 3.15, 0], [-0.42, 0, 4.51]]}, {"site": "S1", "mean": -2.5, "tensor": [[-1.95, 0, -0.46], [0, -2.81, 0], [-0.62, 0, -2.73]]}, {"site": "S2", "mean": -2.68, "tensor": [[-2.77, -0.25, 0.4], [-0.47, -2.59, 1.2], [0.46, 0.57, -2.7]]}], "infrared_active_frequencies_cm-1": [54, 72, 78, 85, 92, 115, 130, 134, 168, 199, 210, 213, 219, 238, 238, 265, 267, 285], "permittivity_that_each_adds": [1.21, 0.27, 0.02, 0.22, 2.03, 1.03, 0.0, 0.84, 0.16, 2.19, 2.22, 0.29, 1.16, 0.38, 0.07, 0.23, 0.01, 0.25], "other_optical_frequencies_cm-1": [59, 69, 71, 81, 99, 109, 206, 208, 220, 232, 247, 251, 272, 293, 303], "highest_polar_longitudinal_frequency_cm-1": 321}, "ground_state": {"method": "r²SCAN", "program": "dft", "energy_above_hull_meV_per_atom": 27, "magnetic_order": "none"}, "notes_on_the_results": {"notes": ["The k-mesh may be coarse for the vibrations. It wasn't refined further, since a small error in their forces would change the static permittivity by under 4%.", "Of the 12.6 that the ions add to the mean permittivity, 2.22 comes from the vibration at 210 cm⁻¹ (kinetic energy 64% S and 28% Y), 2.19 from that at 199 cm⁻¹ (61% S, 25% Y and 13% Cu) and 2.03 from that at 92 cm⁻¹ (42% Cu, 33% Sn and 17% S). The lowest vibration that adds 0.1 or more is at 54 cm⁻¹ (41% Sn, 33% Y and 19% S), and adds 1.21. The polar vibrations' mean frequency, weighted by what each adds and taken over inverse squares, is 111 cm⁻¹.", "The lowest optical vibration's kinetic energy is 41% Sn, 33% Y and 19% S, and the highest one's 98% S.", "The structure's symmetry forbids piezoelectricity."], "on_the_method": {"known_error": "In our tests against measurements, in r²SCAN, electronic permittivities over 5, in transition metals' compounds, were typically 16% too high (12 crystals), and static ones from 20 to 40 were 16% off (20, mostly measured at room temperature)."}}, "run_times": {"this_property": ["r²SCAN DFPT Γ-point phonons, permittivity and Born charges with their ground state (12 atoms, 56 k-points, further k-points of its own for the field's response): 58 s on 16 vCPUs (AMD EPYC)."]}}